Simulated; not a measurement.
{"formula": "K2BaZn2O4", "space_group": "C2/m", "property": "relaxed structure and formation energy", "method": {"name": "r²SCAN", "program": "dft", "known_error": "On oxides and halides in our tests, it missed measured formation enthalpies by 0.07 eV per atom and volumes by 1% on average. Its competing phases and elements may have used any of our builds. Put on one zero, their energies agreed within 0.13 meV per atom in nine of ten, but about one magnetic run in fifty ended in another state."}, "notes": ["A learned potential took the relaxation's first steps, and DFT finished it. No distortion of lower symmetry was looked for, except any that an order of spins or orbitals brings, so the crystal may be unstable against one.", "The hull is built from a list of measured and predicted phases of these elements, in the same method. Most of those were relaxed by a learned potential and then loosely by DFT, which in a few left the potential's cell as it was.", "A label such as O1 counts that element's sites, in the structure's order.", "The formation energy is relative to bcc K, bcc Ba, hcp Zn and O₂ molecules.", "Our list of phases has no other structure of this formula, so none was compared.", "The gap of an oxide of Zn, Cd, In or tetravalent Sn in r²SCAN is often half the real one."], "structure": {"cell": {"a": 12.324, "b": 3.692, "c": 9.246, "beta": 129.55}, "sites": [["K", "4i", 0.1621, 0, 0.763], ["Ba", "2a", 0, 0, 0], ["Zn", "4i", 0.3596, 0, 0.6243], ["O", "4i", 0.2313, 0, 0.3568], ["O", "4i", 0.4505, 0, 0.1586]], "relaxed_in": "r²SCAN", "before_relaxation": {"source": "a calculated one from the Alexandria database", "space_group": "C2/m", "cell": {"a": 12.583, "b": 3.767, "c": 9.277, "beta": 129.05}, "sites": [["K", "4i", 0.1594, 0, 0.7594], ["Ba", "2a", 0, 0, 0], ["Zn", "4i", 0.3591, 0, 0.6223], ["O", "4i", 0.2309, 0, 0.3539], ["O", "4i", 0.4527, 0, 0.1622]]}}, "values": {"formation_energy_eV_per_atom": -1.784, "energy_above_hull_meV_per_atom": 49, "cohesive_energy_eV_per_atom": 3.79, "band_gap_eV": 2.34, "gap_is_direct": false, "least_direct_gap_eV": 2.46, "density_g_per_cm3": 4.2, "volume_Å3_per_atom": 18.02, "magnetic_order": "none", "dimensions_of_bonding": 3, "is_polar": false, "nearest_neighbours_Å": {"Zn–O": 1.88, "Ba–O": 2.65, "K–O": 2.67}, "neighbours": {"K": "5 O (2 at 2.67, 2 at 2.87 and 1 at 3.07 Å) [KO₅ square pyramid]", "Ba": "6 O (2 at 2.65 and 4 at 2.66 Å) [BaO₆ octahedron, angles 76 to 104°]", "Zn": "4 O (1 at 1.88, 1 at 1.91 and 2 at 2.22 Å, the nearest two 146° apart) [ZnO₄, with angles of 93, 105, 112 and 146°]", "O1": "3 Zn (1 at 1.91 and 2 at 2.22 Å), 1 Ba at 2.65 Å and 2 K at 2.87 Å", "O2": "1 Zn at 1.88 Å, 2 Ba at 2.66 Å and 3 K (2 at 2.67 and 1 at 3.07 Å)"}, "shortest_distances_of_other_pairs_Å": {"Zn–Zn": 2.84, "Ba–Zn": 3.29, "K–Zn": 3.4, "K–K": 3.69, "Ba–Ba": 3.69, "K–Ba": 3.73}, "lowest_mixture_of_other_formulas": [{"formula": "K2ZnO2", "space_group": "Ibam", "share_of_atoms": 0.417, "formation_energy_eV_per_atom": -1.481, "structure_is_from": "the Materials Project"}, {"formula": "Ba2ZnO3", "space_group": "C2/c", "share_of_atoms": 0.333, "formation_energy_eV_per_atom": -2.456, "structure_is_from": "the Materials Project"}, {"formula": "K2Zn3O4", "space_group": "C2/c", "share_of_atoms": 0.25, "formation_energy_eV_per_atom": -1.587, "structure_is_from": "the Materials Project"}], "energy_above_that_mixture_meV_per_atom": 49}, "notes_on_the_results": {"notes": ["Through its 6 O, Ba shares edges with 2 Ba and 4 Zn, and corners with 2 Zn. Through its 4 O, Zn shares edges with 2 Ba and 2 Zn, and corners with 1 Ba and 2 Zn (Zn–O–Zn 112°). That count leaves out K.", "No moments survive from a start with parallel spins.", "The band gap is indirect, from the zone-boundary point k = (0.5, 0.5, 0) to Γ. The least direct gap lies at Γ. Here k is in the reciprocal axes of the conventional cell."]}, "run_times": {"relaxation_and_ground_state": ["The learned potential PET-MAD, first guess at the structure, which DFT may not use (9 atoms): 12 s on 4 vCPUs (AMD EPYC).", "r²SCAN single point, 2 runs (9 atoms): 13 s (60 k-points, spin-polarised) and 22 s (240 k-points) on 4 vCPUs (Intel Xeon).", "r²SCAN relaxation (9 atoms, 60 k-points, 6 steps): 24 s on 4 vCPUs (Intel Xeon).", "r²SCAN single point with band energies, 3 runs (9 atoms, 60 k-points): from 12 s (bands at 27 k-points) to 31 s (bands at 138 k-points) on 4 vCPUs (Intel Xeon), summing to 55 s.", "Together these used 8.4 vCPU-minutes."]}}